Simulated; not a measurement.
{"series": "Ir on Mg's site in different crystals", "what_changes": "the host, in order of its band gap", "about": "These values are gathered from the members' own records, and the series may have further members that aren't given here. A pair of members is compared in the methods that have both. The methods disagree on it if two put it in opposite orders, each by more than any stated margin, and it's otherwise too close to tell if one is within that margin. Signs are counted likewise. A percentage is null where the mean size is within the margin. Agreement between methods doesn't show that they're right.", "quantities": [{"quantity": "the donor level, at which it stops being positive, in eV below the conduction-band bottom", "methods_and_checks": ["Each member is one guest atom in a supercell at one k-point, corrected for the cell's size, and usually by a larger cell in r²SCAN, which in narrow gaps has four. With VASP its structures were searched for in PBEsol and relaxed in r²SCAN, with rVV10 where that is named. The hybrids HSE06 and DD-RSH-CAM, in our DFT code, start mainly from those and from each other's, and r²SCAN's levels are set against HSE06's band edges, so the three aren't independent. Spin–orbit coupling is left out. Where an element has several sites, members may be on different ones. A value that isn't settled is left out, and the members' own records have further doubts. On 104 measured levels r²SCAN was 14% of the gap off on average, which passed our mark. It missed on 3d metals on a site and in Ge. On 105 measured levels HSE06 was 13% of the gap off on average, which passed our mark. It missed on 3d metals on a site, on interstitials and in Ge. On 98 measured levels DD-RSH-CAM was 16% of the gap off on average, which passed our mark. It missed on 3d metals on a site, on interstitials, in Ge, on single acceptors, on interstitial hydrogen and on 3d metals. The tests of the method as it's run here weren't blind: the calculation, and our rules for which values count, were refined after results on those cases had been seen, though nothing was fitted to them. In earlier blind tests against measurement, all three passed our mark on hydrogen and missed it on single donors, and r²SCAN passed it on 3d metals and missed it on single acceptors. A level in the gap is never negative, so the tally of signs says nothing here."], "members": [{"member": "MgZn7Se8 (F-43m)", "r²SCAN": 1.57, "HSE06": 1.71, "DD-RSH-CAM": 2.3}, {"member": "MgZn3Se4 (P-43m)", "r²SCAN": 1.67, "HSE06": 1.78, "DD-RSH-CAM": 2.38}, {"member": "Mg3CdTe4 (P-43m)", "r²SCAN+rVV10": 1.88, "HSE06": 2.03, "DD-RSH-CAM": 2.6}, {"member": "MgZnSe2 (P-4m2)", "r²SCAN+rVV10": 1.82, "HSE06": 1.92, "DD-RSH-CAM": 2.59}, {"member": "MgZnO2 (Pmc2_1)", "r²SCAN": 1.2, "HSE06": 1.19, "DD-RSH-CAM": 2.16}, {"member": "MgAl2O4 (Fd-3m)", "r²SCAN": 4.05, "HSE06": 4.18, "DD-RSH-CAM": 5.27}, {"member": "MgF2 (P4_2/mnm)", "r²SCAN": 3.84, "HSE06": 3.7, "DD-RSH-CAM": 5.42}], "agreement": {"margin": 0.05, "all methods": {"on_each_member's_sign": {"agree": 7, "disagree": 0}, "on_each_pair's_order": {"agree": 19, "disagree": 1, "too_close_to_tell": 1}}, "DD-RSH-CAM against HSE06": {"on_each_member's_sign": {"agree": 7, "disagree": 0}, "on_each_pair's_order": {"agree": 19, "disagree": 1, "too_close_to_tell": 1}, "mean_difference": 0.887, "mean_absolute_difference_as_percent_of_the_mean_size": 37.6, "mean_absolute_difference_in_changes_between_members_as_percent_of_their_mean_size": 36.5}, "r²SCAN against HSE06": {"on_each_member's_sign": {"agree": 5, "disagree": 0}, "on_each_pair's_order": {"agree": 10, "disagree": 0}, "mean_difference": -0.046, "mean_absolute_difference_as_percent_of_the_mean_size": 4.2, "mean_absolute_difference_in_changes_between_members_as_percent_of_their_mean_size": 8.8}, "r²SCAN+rVV10 against HSE06": {"on_each_member's_sign": {"agree": 2, "disagree": 0}, "on_each_pair's_order": {"agree": 1, "disagree": 0}, "mean_difference": -0.125, "mean_absolute_difference_as_percent_of_the_mean_size": 6.3, "mean_absolute_difference_in_changes_between_members_as_percent_of_their_mean_size": 45.5}}}, {"quantity": "the acceptor level, at which it turns negative, in eV above the valence-band top", "methods_and_checks": ["Each member is one guest atom in a supercell at one k-point, corrected for the cell's size, and usually by a larger cell in r²SCAN, which in narrow gaps has four. With VASP its structures were searched for in PBEsol and relaxed in r²SCAN, with rVV10 where that is named. The hybrids HSE06 and DD-RSH-CAM, in our DFT code, start mainly from those and from each other's, and r²SCAN's levels are set against HSE06's band edges, so the three aren't independent. Spin–orbit coupling is left out. Where an element has several sites, members may be on different ones. A value that isn't settled is left out, and the members' own records have further doubts. On 104 measured levels r²SCAN was 14% of the gap off on average, which passed our mark. It missed on 3d metals on a site and in Ge. On 105 measured levels HSE06 was 13% of the gap off on average, which passed our mark. It missed on 3d metals on a site, on interstitials and in Ge. On 98 measured levels DD-RSH-CAM was 16% of the gap off on average, which passed our mark. It missed on 3d metals on a site, on interstitials, in Ge, on single acceptors, on interstitial hydrogen and on 3d metals. The tests of the method as it's run here weren't blind: the calculation, and our rules for which values count, were refined after results on those cases had been seen, though nothing was fitted to them. In earlier blind tests against measurement, all three passed our mark on hydrogen and missed it on single donors, and r²SCAN passed it on 3d metals and missed it on single acceptors. A level in the gap is never negative, so the tally of signs says nothing here."], "members": [{"member": "MgZn7Se8 (F-43m)", "r²SCAN": 2.32, "HSE06": 2.36, "DD-RSH-CAM": 2.76}, {"member": "MgZn3Se4 (P-43m)", "r²SCAN": 2.33, "HSE06": 2.33, "DD-RSH-CAM": 2.77}, {"member": "Mg3CdTe4 (P-43m)", "r²SCAN+rVV10": 2.08, "HSE06": 2.02, "DD-RSH-CAM": 2.35}, {"member": "MgZnSe2 (P-4m2)", "r²SCAN+rVV10": 2.5, "HSE06": 2.52, "DD-RSH-CAM": 3.04}, {"member": "MgZnO2 (Pmc2_1)", "r²SCAN": 3.72, "HSE06": 3.78, "DD-RSH-CAM": 5.4}, {"member": "MgAl2O4 (Fd-3m)", "note": "It is (0/−2) in each method.", "r²SCAN": 5.65, "HSE06": 5.6, "DD-RSH-CAM": 7.27}, {"member": "MgF2 (P4_2/mnm)", "r²SCAN": 7.5, "HSE06": 7.65, "DD-RSH-CAM": 10.7}], "agreement": {"margin": 0.05, "all methods": {"on_each_member's_sign": {"agree": 7, "disagree": 0}, "on_each_pair's_order": {"agree": 20, "disagree": 0, "too_close_to_tell": 1}}, "DD-RSH-CAM against HSE06": {"on_each_member's_sign": {"agree": 7, "disagree": 0}, "on_each_pair's_order": {"agree": 20, "disagree": 0, "too_close_to_tell": 1}, "mean_difference": 1.15, "mean_absolute_difference_as_percent_of_the_mean_size": 30.6, "mean_absolute_difference_in_changes_between_members_as_percent_of_their_mean_size": 47.8}, "r²SCAN against HSE06": {"on_each_member's_sign": {"agree": 5, "disagree": 0}, "on_each_pair's_order": {"agree": 9, "disagree": 0, "too_close_to_tell": 1}, "mean_difference": -0.04, "mean_absolute_difference_as_percent_of_the_mean_size": 1.4, "mean_absolute_difference_in_changes_between_members_as_percent_of_their_mean_size": 3.3}, "r²SCAN+rVV10 against HSE06": {"on_each_member's_sign": {"agree": 2, "disagree": 0}, "on_each_pair's_order": {"agree": 1, "disagree": 0}, "mean_difference": 0.02, "mean_absolute_difference_as_percent_of_the_mean_size": 1.8, "mean_absolute_difference_in_changes_between_members_as_percent_of_their_mean_size": 16.0}}}, {"quantity": "formation energy from the elements at 0 K, with the Fermi level in mid-gap, in eV", "methods_and_checks": ["The guest comes from its element at 0 K, and any atom that it replaces returns to its own, so no compound limits their chemical potentials. The Fermi level is in the middle of HSE06's gap, and each method has its own lowest charge there. The elements have r²SCAN's structures and magnetic orders in each method, but for weak moments and moves worth under 0.05 eV, and any change that r²SCAN found in a larger supercell is added in each. Unless it's noted otherwise, the r²SCAN and rev-vdW-DF2 values are VASP's, shifted by our DFT code's difference from it on single points in r²SCAN. The HSE06 value comes from the same code and supercells as its levels, with no dispersion forces. The rev-vdW-DF2 value comes from single points in VASP on r²SCAN's structures and spins, at each charge within 0.5 eV of the lowest in r²SCAN. HSE06's and rev-vdW-DF2's formation energies haven't been checked against measurements."], "members": [{"member": "MgZn7Se8 (F-43m)", "note": "HSE06's value rests on elemental Ir, and a hybrid is poorly suited to a metal with partly filled d bands.", "r²SCAN": 4.68, "HSE06": 4.27, "rev-vdW-DF2": 4.83}, {"member": "MgZn3Se4 (P-43m)", "note": "HSE06's value rests on elemental Ir, and a hybrid is poorly suited to a metal with partly filled d bands.", "r²SCAN": 4.7, "HSE06": 4.28, "rev-vdW-DF2": 4.84}, {"member": "Mg3CdTe4 (P-43m)", "note": "HSE06's value rests on elemental Ir, and a hybrid is poorly suited to a metal with partly filled d bands.", "r²SCAN+rVV10": 4.36, "HSE06": 3.82, "rev-vdW-DF2": 4.39}, {"member": "MgZnSe2 (P-4m2)", "note": "HSE06's value rests on elemental Ir, and a hybrid is poorly suited to a metal with partly filled d bands.", "r²SCAN+rVV10": 4.94, "HSE06": 4.36, "rev-vdW-DF2": 4.99}, {"member": "MgZnO2 (Pmc2_1)", "note": "HSE06's value rests on elemental Ir, and a hybrid is poorly suited to a metal with partly filled d bands.", "r²SCAN": 7.45, "HSE06": 7.15, "rev-vdW-DF2": 7.57}, {"member": "MgAl2O4 (Fd-3m)", "note": "HSE06's value rests on elemental Ir, and a hybrid is poorly suited to a metal with partly filled d bands.", "r²SCAN": 8.98, "HSE06": 8.5, "rev-vdW-DF2": 9.37}, {"member": "MgF2 (P4_2/mnm)", "note": "HSE06's value rests on elemental Ir, and a hybrid is poorly suited to a metal with partly filled d bands. The shift of VASP's values is 0.24 eV downwards.", "r²SCAN": 8.88, "HSE06": 8.36, "rev-vdW-DF2": 9.13}], "agreement": {"margin": 0.1, "all methods": {"on_each_member's_sign": {"agree": 7, "disagree": 0}, "on_each_pair's_order": {"agree": 17, "disagree": 0, "too_close_to_tell": 4}}, "rev-vdW-DF2 against HSE06": {"on_each_member's_sign": {"agree": 7, "disagree": 0}, "on_each_pair's_order": {"agree": 18, "disagree": 0, "too_close_to_tell": 3}, "mean_difference": 0.626, "mean_absolute_difference_as_percent_of_the_mean_size": 10.8, "mean_absolute_difference_in_changes_between_members_as_percent_of_their_mean_size": 7.3}, "r²SCAN against HSE06": {"on_each_member's_sign": {"agree": 5, "disagree": 0}, "on_each_pair's_order": {"agree": 8, "disagree": 0, "too_close_to_tell": 2}, "mean_difference": 0.426, "mean_absolute_difference_as_percent_of_the_mean_size": 6.5, "mean_absolute_difference_in_changes_between_members_as_percent_of_their_mean_size": 4.1}, "r²SCAN+rVV10 against HSE06": {"on_each_member's_sign": {"agree": 2, "disagree": 0}, "on_each_pair's_order": {"agree": 1, "disagree": 0}, "mean_difference": 0.56, "mean_absolute_difference_as_percent_of_the_mean_size": 13.7, "mean_absolute_difference_in_changes_between_members_as_percent_of_their_mean_size": 7.4}}}]}